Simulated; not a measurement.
{"formula": "TlEuOs2O8", "space_group": "C2/c", "property": "magnetic ground state among collinear orders", "method": {"name": "r²SCAN", "program": "dft", "known_error": "On compounds whose moments are Eu's in our tests, it told rightly whether a magnet has a net moment or is an antiferromagnet in 40 of 65, gave a net moment to 25 of the 51 antiferromagnets, and gave moments to all 6 that have no magnetic order. Its competing phases and elements may have used any of our builds. Put on one zero, their energies agreed within 0.13 meV per atom in nine of ten, but about one magnetic run in fifty ended in another state."}, "notes": ["The moments are spins alone, and a site's is that within a sphere whose radius is about 0.4 of its atom's shortest bond. That holds only a third to three quarters of a 4d or 5d ion's spin.", "A label such as O2 counts that element's sites, in the structure's order.", "The values with spin–orbit coupling rest on a further run, with no atom moved and the spins started along c. All the others leave it out.", "r²SCAN can make the volume of a compound of divalent Eu 5% too small. It also binds trivalent Eu too weakly, by about 0.6 eV for each Eu atom beyond its usual error, in our test against measurement.", "The magnetic orders were compared without spin–orbit coupling, which is strong on Os, and can change which is lowest.", "r²SCAN can give a metal moments that are too large, or that the real one lacks, and can choose the wrong order."], "caution": "Some of these results are doubtful; see the notes after them.", "values": {"magnetic_order": "antiferromagnetic", "kind_of_order_is_decided_in_this_method": true, "net_moment_μB_per_formula_unit": 0.0, "site_moments_μB": {"Eu": [6.24, -6.24], "Os": [0.48, -0.48], "O2": [0.05, -0.05], "O4": [0.13, -0.13]}, "with_spin_orbit": {"sizes_of_spin_moments_μB": {"Eu": 6.2, "Os": 0.44}}, "without_it_on_the_same_k_points": {"sizes_of_spin_moments_μB": {"Eu": 6.24, "Os": 0.48}}, "list_of_orders": [{"order": "the ground state's order (spins opposed in all of the Os–Os pairs at 3.27 Å, all at 3.65 Å, all at 5.46 Å and all of the Eu–Os pairs at 3.71 Å)", "energy_meV_per_magnetic_atom": -61}, {"order": "spins opposed in all of the Os–Os pairs at 3.27 Å, all at 3.65 Å, none at 5.46 Å and all of the Eu–Os pairs at 3.71 Å", "energy_meV_per_magnetic_atom": -57}, {"order": "spins opposed in all of the Os–Os pairs at 3.27 Å, all at 3.65 Å, none at 5.46 Å and half of the Eu–Os pairs at 3.71 Å", "energy_meV_per_magnetic_atom": -54}, {"order": "Eu opposed to Os (spins opposed in none of the Os–Os pairs at 3.27 Å, none at 3.65 Å, none at 5.46 Å and all of the Eu–Os pairs at 3.71 Å) (0.4 μB on Os)", "energy_meV_per_magnetic_atom": -26}, {"order": "parallel spins", "energy_meV_per_magnetic_atom": 0}]}, "structure": {"cell": {"a": 10.772, "b": 10.753, "c": 7.294, "beta": 130.54}, "sites": [["Tl", "4e", 0, 0.224, 0.25], ["Eu", "4e", 0, 0.7706, 0.25], ["Os", "8f", 0.1992, 0.4942, 0.7091], ["O", "8f", 0.0278, 0.3949, 0.985], ["O", "8f", 0.1246, 0.085, 0.6668], ["O", "8f", 0.1962, 0.4374, 0.4533], ["O", "8f", 0.2342, 0.1568, 0.1445]], "relaxed_in": "r²SCAN", "starting_structure": "a guess, made by putting other elements into another crystal's structure, and relaxing or resizing it with learned potentials"}, "ground_state": {"method": "r²SCAN", "program": "dft", "energy_above_hull_meV_per_atom": 0}, "notes_on_the_results": {"notes": ["By their coarse meshes of k-points, the list's energies can be several meV off.", "Its Eu has a moment of about 6 μB, which marks it as trivalent, or nearly so. The real trivalent ion has no moment in its ground state, since its orbital moment, which is left out here, cancels its spin. r²SCAN also puts its one empty majority-spin 4f level at or just above the Fermi level, which closes any real gap or makes it far too narrow.", "Os spins are opposed in all of the Os–Os pairs at 3.27 Å and in all at 3.65 Å. Eu spins are parallel out to 4.12 Å, and opposed in all of the Eu–Eu pairs at 6.13 Å and in all at 6.87 Å.", "This is the lowest state found from 21 collinear starts. The list's distances and energies, per Eu or Os atom, are from rougher runs with fewer k-points, on the structure relaxed from parallel spins. With the two compared states relaxed and with the full k-points, this state lies 50 meV per Eu or Os atom below parallel spins. The list leaves out further states, from −52 up.", "r²SCAN puts europium's filled 4f states too high, which often closes a gap. In that functional the crystal's electrons nearly fill whole bands, so the real one may well be a semiconductor."]}}